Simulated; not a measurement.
{"formula": "InN", "space_group": "P6_3mc", "property": "a calculation that gave no result", "of": "the cohesive energy", "method": {"name": "diffusion Monte Carlo on cohesion, starting from the crystal as relaxed in r²SCAN", "program": "Quantum ESPRESSO 7.5", "in_general": "Fixed-node diffusion Monte Carlo on LDA's orbitals with ccECP pseudopotentials, extrapolated from two supercells and two time steps, without vibrations or spin–orbit coupling. In our tests this set-up missed twelve simple crystals' measurements without zero-point energy (Goldzak et al., 2022) by 0.05 eV per atom on average and 0.12 at most. r²SCAN's average was 0.06. This set-up missed some compounds of Ti or later groups' metals by up to 0.8. Quantum ESPRESSO gives the crystal's orbitals and size corrections, and QMCPACK its energy. The free atoms are QMCPACK's on PySCF's orbitals, or PySCF's alone for H, Li, Be, Na and Mg. Our own scripts extrapolate the energies."}, "notes": ["Its times may leave out other runs that it had begun."], "structure": {"cell": {"a": 3.548, "c": 5.722}, "sites": [["In", "2b", "1/3", "2/3", 0], ["N", "2b", "1/3", "2/3", 0.3794]], "relaxed_in": "r²SCAN", "starting_structure": "a measured one from the Crystallography Open Database"}, "notes_on_the_results": {"notes": ["The calculation failed on InN in P6_3mc. It has almost no gap in LDA, whose orbitals this tool takes, and the tool is set up only for a clear one."]}, "run_times": {"this_calculation": ["Quantum ESPRESSO, LDA ground states without and with the KZK finite-size correction (4 atoms, 144 k-points, 300 Ry cutoff): 30 s on 16 vCPUs (AMD EPYC)."]}}